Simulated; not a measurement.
{"reaction": "Zr(NiPr2)(OMe)3 → Zr(NHiPr)(OMe)3 + propene", "what": "Loss of an alkene from NiPr2 in (diisopropylamido)trimethoxozirconium, in the gas", "ligands": {"NiPr2": "diisopropylamido", "OMe": "methoxo", "NHiPr": "isopropylamido"}, "about": "Each species is calculated as one uncharged molecule in vacuum, in its lowest form found, whatever its form in a real solid, liquid or vapour. Molecules are chosen to fill series, and some have never been made.", "series": ["Loss of an alkene from NiPr2 in M(NiPr2)(OMe)3, in the gas", "Loss of an alkene from X in Zr(OMe)3X, in the gas", "Loss of an alkene from NiPr2 in Zr(NiPr2)Z3, in the gas"], "method": {"program": "The DFT code, in Gaussian basis sets, with all electrons and scalar relativity (X2C).", "structures": "Shapes, conformers and spins were searched with the learned potential OrbMol-v2. The lowest few of each spin were then relaxed in PBE0-D3(BJ), which also gave the harmonic vibrations. That used x2c-TZVPPall on C and H, and the energies' basis on other atoms.", "energies": "Single points on those structures, each with a search for lower electronic states, in x2c-TZVPPall (quadruple zeta from K on) with added diffuse functions, and with no counterpoise correction. Open shells are unrestricted, and so is a singlet where that lowers it. Each species has the spin that is lowest in ωB97M-V, which is the main method. ωB97M(2) is a double hybrid.", "CCSD(T)": "On restricted Hartree–Fock orbitals, in x2c-TZVPPall, plus MP2's change on going to x2c-QZVPPall with added diffuse functions. Hf to Hg instead have cc-pwCVTZ-PP and cc-pwCVQZ-PP, with core potentials. The valence is correlated, with any shells just under it, and the rest is frozen. It isn't extrapolated to a complete basis.", "thermal_terms": "An ideal gas at 1 bar, of rigid rotors with PBE0-D3(BJ)'s unscaled harmonic vibrations. The entropy of modes under about 100 cm⁻¹ is damped by Grimme's formula. Only one conformer counts, so entropies and free energies of floppy molecules are rough. All the methods share these terms, and the spin–orbit shift.", "charges_and_bond_orders": "Intrinsic charges and spin populations come from the DFT code's own form of intrinsic atomic orbitals, and bond orders are Wiberg–Mayer indices in similar orbitals.", "spin_orbit_coupling": "Its shift is that of self-consistent two-component PBE0, in a triple-zeta basis with spin–orbit core potentials on heavy atoms. A light degenerate radical has its first-order lowering instead, and a free F, Cl or Br atom has its hydride's shift plus that lowering (an atom's from the DFT code's built-in PBE atom)."}, "check_against_measurements": "This kind of step is unchecked, as the check had no such case. On 16 measured enthalpies of reductive elimination (of H2, CH4, SiH4 or a halogen, mostly from groups 13 and 14), ωB97M-V is off by a mean of 11 kJ/mol (3.7%), and passes the marks that were set beforehand.", "check_of_the_search": "Of 139 random reactions that were searched again, with 2.5 times the effort and other random starts, 0 of 263 species and 2 of 32 saddles came out over 4 kJ/mol lower. The largest fall in a barrier was 41 kJ/mol (13%). The reaction enthalpies moved by a mean of 0.1 kJ/mol (0.04%). That leaves out 1 whose repeat hadn't ended.", "products_less_reactants": {"enthalpy_at_298_K_kJ_per_mol": {"ωB97M-V": 68.9, "PBE0-D3(BJ)": 78.6, "r²SCAN-D4": 70.2, "ωB97M(2)": 73.0, "CCSD(T)": 70.6}, "agreement": "The 5 values agree on its sign. They span 10 kJ/mol, or 14% of ωB97M-V's.", "its_parts_kJ_per_mol": {"ωB97M-V electronic energy": 78.8, "spin–orbit shift": 0.0, "PBE0-D3(BJ) zero-point energy": -11.9, "heating to 298 K": 2.0}, "PBE0-D3(BJ)_entropy_at_298_K_J_per_mol_K": 190, "ωB97M-V_Gibbs_energy_at_1_bar_kJ_per_mol": {"298 K": 12, "500 K": -28, "700 K": -68}, "D3(BJ)_dispersion's_part_of_PBE0's_value_kJ_per_mol": 23.5}, "barrier": {"path": "One step, in the reactant's spin, in which a hydrogen moves from the alkyl group's second carbon to the ligand's donor atom, whose bond to that group breaks. No other mechanism was searched, and one may be faster.", "search": "It's the lowest found in 48 tries with the learned potential OrbMol-v2, refined in PBE0-D3(BJ). Only the potential's own saddle, which lies close by, was followed downhill to both sides.", "check_against_measurements": "This kind of step is unchecked, as the check had no such case. A check on 9 measured activation energies (of β-hydride elimination from alkyls of B, Al and Ga, and of the decay of SiH4, Si2H6 and GeH4) missed its marks, as only 5 gave a saddle in PBE0. With ωB97M-V added for such saddles, 9 of the same cases give one, and ωB97M-V is off by a mean of 10 kJ/mol (6.3%), and most on Si2H6, whose saddle lies under its products. Its changes between like molecules are 83% off, and too few are clear for a verdict.", "from_the_separate_reactants_to_the_saddle_without_tunnelling": {"enthalpy_at_298_K_kJ_per_mol": {"ωB97M-V": 271.6, "PBE0-D3(BJ)": 266.2, "r²SCAN-D4": 259.9, "ωB97M(2)": 273.4, "CCSD(T)": 272.7}, "agreement": "The 5 values agree on its sign. They span 14 kJ/mol, or 5% of ωB97M-V's.", "its_parts_kJ_per_mol": {"ωB97M-V electronic energy": 287.0, "spin–orbit shift": 0.0, "PBE0-D3(BJ) zero-point energy": -14.0, "heating to 298 K": -1.4}, "PBE0-D3(BJ)_entropy_at_298_K_J_per_mol_K": -12, "ωB97M-V_Gibbs_energy_at_1_bar_kJ_per_mol": {"298 K": 275, "500 K": 276, "700 K": 277}, "D3(BJ)_dispersion's_part_of_PBE0's_value_kJ_per_mol": -3.1}, "saddle_in_PBE0-D3(BJ)": {"imaginary_wavenumber_cm⁻¹": 940, "breaking": [{"bond": "C–H", "length_Å": 1.721, "order": 0.29}, {"bond": "N–C", "length_Å": 1.553, "order": 0.86}], "forming": [{"bond": "N–H", "length_Å": 1.145, "order": 0.57}], "moving_hydrogen's_intrinsic_charge_e": 0.27, "centre's_intrinsic_charge_e": 1.57, "atoms_Å": "Zr 0.000 0.000 0.000; C -0.391 -0.055 -3.062; C 0.632 1.054 -2.935; C 1.899 0.747 -3.672; N 1.164 1.108 -1.478; C 1.697 2.450 -1.158; C 2.850 2.341 -0.179; C 0.607 3.377 -0.652; H 0.080 -1.025 -2.880; H -0.775 -0.074 -4.083; H -1.259 0.065 -2.401; H 0.147 2.021 -3.120; H 2.049 0.570 -1.967; H 1.786 -0.004 -4.454; H 2.411 1.625 -4.068; H 2.098 2.849 -2.097; H 3.639 1.709 -0.590; H 2.522 1.914 0.772; H 3.270 3.328 0.020; H -0.235 3.421 -1.345; H 0.230 3.049 0.323; H 0.995 4.391 -0.526; C 0.388 -3.209 -0.644; O 0.274 -1.858 -0.341; H 0.936 -3.734 0.144; H 0.926 -3.343 -1.586; H -0.601 -3.668 -0.741; C 1.163 0.544 3.026; O 0.738 0.426 1.709; H 0.353 0.913 3.662; H 1.999 1.247 3.091; H 1.498 -0.423 3.414; C -3.199 0.806 -0.024; O -1.836 0.541 -0.019; H -3.600 0.736 -1.039; H -3.393 1.815 0.354; H -3.736 0.093 0.608"}}, "rates": {"method": "Transition-state theory for this one path, with no tunnelling or recrossing. It's capped where the step or its reverse would outrun the collisions of hard spheres 5 Å across. It's the forward rate alone, in the high-pressure limit, so a small molecule at a reactor's pressure can be far slower, and a surface far faster. The rates aren't checked against measurements, and an error of 10 kJ/mol changes one 8-fold at 300 °C. The methods share their entropies, whose error can be tenfold too, and isn't in the spread.", "200 °C": {"log10_of_the_rate_per_s": {"ωB97M-V": -17.5, "PBE0-D3(BJ)": -16.9, "r²SCAN-D4": -16.2, "ωB97M(2)": -17.7, "CCSD(T)": -17.6}, "spread_across_methods_in_powers_of_ten": 1.5, "in_ωB97M-V": {"set_by": "the saddle", "ΔH_kJ_per_mol": 272, "log10_of_the_prefactor_of_exp(−ΔH/RT)_per_s": 12.5}}, "300 °C": {"log10_of_the_rate_per_s": {"ωB97M-V": -12.1, "PBE0-D3(BJ)": -11.7, "r²SCAN-D4": -11.1, "ωB97M(2)": -12.3, "CCSD(T)": -12.2}, "spread_across_methods_in_powers_of_ten": 1.2, "in_ωB97M-V": {"set_by": "the saddle", "ΔH_kJ_per_mol": 272, "log10_of_the_prefactor_of_exp(−ΔH/RT)_per_s": 12.6}}, "400 °C": {"log10_of_the_rate_per_s": {"ωB97M-V": -8.4, "PBE0-D3(BJ)": -7.9, "r²SCAN-D4": -7.5, "ωB97M(2)": -8.5, "CCSD(T)": -8.4}, "spread_across_methods_in_powers_of_ten": 1.1, "in_ωB97M-V": {"set_by": "the saddle", "ΔH_kJ_per_mol": 271, "log10_of_the_prefactor_of_exp(−ΔH/RT)_per_s": 12.7}}}, "species": [{"species": "Zr(NiPr2)(OMe)3", "name": "(diisopropylamido)trimethoxozirconium", "formula": "C9H23NO3Zr", "spin": "singlet", "starts_relaxed": {"by the learned potential": 48, "by DFT, until clearly higher": 2}, "in_PBE0-D3(BJ)": {"bonds_to_the_centre": [{"ligand": "NiPr2", "count": 1, "distances_Å": {"Zr–N": 2.038}, "bond_order": 0.94, "relaxed_force_constant_N_per_m": 287, "ligand's_intrinsic_charge_e": -0.33}, {"ligand": "OMe", "count": 2, "distances_Å": {"Zr–O": 1.936}, "bond_order": 0.93, "relaxed_force_constant_N_per_m": 353, "ligand's_intrinsic_charge_e": -0.41}, {"ligand": "OMe", "count": 1, "distances_Å": {"Zr–O": 1.925}, "bond_order": 0.98, "relaxed_force_constant_N_per_m": 372, "ligand's_intrinsic_charge_e": -0.38}], "angles_degrees": {"N–Zr–O": [106, 108], "O–Zr–O": [110, 112]}, "centre's_charge_e": {"intrinsic": 1.54, "Bader": 2.58}, "dipole_moment_D": 0.33, "highest_filled_level_eV": -5.88, "orbital_gap_eV": 5.61, "zero_point_energy_kJ_per_mol": 833.9, "entropy_at_298_K_J_per_mol_K": 667, "strongest_harmonic_infrared_bands_[cm⁻¹,km/mol]": [[1211, 1258], [1228, 251], [1253, 131], [2995, 288], [3059, 134]], "atoms_Å": "Zr 0.000 0.000 0.000; C 3.051 1.077 -2.230; C 1.606 0.593 -2.299; C 1.086 0.570 -3.733; N 0.724 1.307 -1.386; C 0.530 2.729 -1.617; C 1.014 3.549 -0.428; C -0.928 3.042 -1.930; H 3.131 2.115 -2.560; H 3.697 0.475 -2.871; H 3.421 1.017 -1.206; H 1.620 -0.461 -1.963; H 1.054 1.577 -4.154; H 1.730 -0.036 -4.374; H 0.076 0.157 -3.763; H 1.126 3.028 -2.488; H 2.067 3.348 -0.224; H 0.441 3.287 0.466; H 0.892 4.620 -0.606; H -1.267 2.477 -2.800; H -1.560 2.766 -1.081; H -1.073 4.107 -2.128; C 2.686 -1.236 1.490; O 1.503 -0.757 0.956; H 3.490 -0.497 1.395; H 3.007 -2.151 0.978; H 2.568 -1.470 2.554; C -2.019 1.593 2.075; O -1.160 1.018 1.150; H -2.078 2.675 1.918; H -1.669 1.417 3.097; H -3.029 1.181 1.982; C -1.515 -2.376 -1.739; O -0.946 -1.406 -0.934; H -1.336 -2.163 -2.800; H -2.599 -2.426 -1.584; H -1.096 -3.364 -1.518"}}, {"species": "Zr(NHiPr)(OMe)3", "name": "(isopropylamido)trimethoxozirconium", "formula": "C6H17NO3Zr", "spin": "singlet", "starts_relaxed": {"by the learned potential": 40, "by DFT, until clearly higher": 2}, "in_PBE0-D3(BJ)": {"bonds_to_the_centre": [{"ligand": "NHiPr", "count": 1, "distances_Å": {"Zr–N": 2.052}, "bond_order": 0.96, "relaxed_force_constant_N_per_m": 279, "ligand's_intrinsic_charge_e": -0.37}, {"ligand": "OMe", "count": 3, "distances_Å": {"Zr–O": 1.93}, "bond_order": 0.94, "relaxed_force_constant_N_per_m": 363, "ligand's_intrinsic_charge_e": -0.41}], "angles_degrees": {"N–Zr–O": [104, 110], "O–Zr–O": [108, 112]}, "centre's_charge_e": {"intrinsic": 1.56, "Bader": 2.59}, "dipole_moment_D": 0.12, "highest_filled_level_eV": -6.24, "orbital_gap_eV": 5.95, "zero_point_energy_kJ_per_mol": 612.7, "entropy_at_298_K_J_per_mol_K": 593, "strongest_harmonic_infrared_bands_[cm⁻¹,km/mol]": [[521, 150], [533, 132], [1210, 1423], [1252, 186], [2997, 276]], "atoms_Å": "Zr 0.000 0.000 0.000; C -2.822 -1.608 0.585; C -2.333 -1.050 1.912; C -3.382 -0.139 2.533; N -1.075 -0.358 1.711; H -2.086 -2.289 0.149; H -3.754 -2.160 0.709; H -3.008 -0.796 -0.125; H -2.182 -1.902 2.592; H -3.031 0.265 3.486; H -3.589 0.703 1.868; H -4.316 -0.676 2.719; H -0.728 0.025 2.582; C -1.980 1.592 -2.120; O -1.078 0.974 -1.271; H -1.892 2.682 -2.056; H -3.011 1.321 -1.864; H -1.802 1.297 -3.160; C 2.685 1.764 0.707; O 1.515 1.029 0.590; H 2.821 2.100 1.741; H 2.658 2.650 0.064; H 3.557 1.163 0.428; C 0.786 -2.915 -1.358; O 0.531 -1.669 -0.811; H 0.501 -2.942 -2.415; H 1.850 -3.162 -1.287; H 0.222 -3.696 -0.834"}}, {"species": "propene", "name": "propene", "formula": "C3H6", "smiles": "C=CC", "spin": "singlet"}], "run_times": ["search over shapes, conformers and spins, with the learned potential OrbMol-v2, 3 runs (9 to 37 atoms): 18 to 726 s each on 4 vCPUs (AMD EPYC).", "PBE0-D3(BJ) relaxations and vibrations, in the DFT code, 2 runs (28 to 37 atoms): 386 to 650 s each on 16 vCPUs (AMD EPYC).", "single points in four functionals, with PBE0's charges and bond orders, in the DFT code, 3 runs (28 to 37 atoms): 170 to 351 s each on 16 vCPUs (AMD EPYC).", "PBE0-D3(BJ) relaxations and vibrations, in the DFT code (9 atoms): 12 s on 4 vCPUs (AMD EPYC).", "single points in four functionals, with PBE0's charges and bond orders, in the DFT code (9 atoms): 27 s on 4 vCPUs (AMD EPYC).", "PBE0 single points without and with spin–orbit coupling, in the DFT code, 2 runs (37 atoms): 37 s each on 16 vCPUs (AMD EPYC).", "CCSD(T) in a triple-zeta basis, and MP2 in a quadruple-zeta one, in the DFT code, 3 runs (28 to 37 atoms): 47 to 93 s each on one H200.", "PBE0 single points without and with spin–orbit coupling, in the DFT code (28 atoms): 29 s on 8 vCPUs (AMD EPYC).", "PBE0 single points without and with spin–orbit coupling, in the DFT code (9 atoms): 4 s on 4 vCPUs (AMD EPYC).", "CCSD(T) in a triple-zeta basis, and MP2 in a quadruple-zeta one, in the DFT code (9 atoms): 7 s on 8 vCPUs (AMD EPYC).", "search for the saddle point, with the learned potential OrbMol-v2 (37 atoms): 2,448 s on 4 vCPUs (AMD EPYC).", "PBE0-D3(BJ) saddle search and vibrations, in the DFT code (37 atoms): 441 s on 16 vCPUs (AMD EPYC)."]}